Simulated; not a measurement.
{"series": "The ions of M(NtBu)(OH)2, in the gas", "what_changes": "the central atom, M", "about": "These values are gathered from the members' own records, and the series may have further members that aren't given here. A pair of members is compared in the methods that have both. The methods disagree on it if two put it in opposite orders, each by more than any stated margin, and it's otherwise too close to tell if one is within that margin. Signs are counted likewise. A percentage is null where the mean size is within the margin. Agreement between methods doesn't show that they're right.", "quantities": [{"quantity": "the vertical ionisation energy, in eV", "methods_and_checks": ["Single points in PySCF, in a triple-zeta basis with diffuse functions (quadruple zeta for CCSD(T)), on ωB97X-D3(BJ) structures, with a shared spin–orbit shift and, unless the value is vertical, zero-point energy. A member may never have been made. The check that follows covers only the members that are marked as within it. On 24 measured vertical ionisation energies of transition metals' compounds (d⁰ and d¹⁰ halides and oxides, metallocenes and two carbonyls), ωB97M-V is off by a mean of 0.22 eV (2.3%), which passes the limit of 5% that was set beforehand, as do its trends."], "members": [{"member": "Nb(NtBu)(OH)2", "ωB97M-V": 7.15, "PBE0-D3(BJ)": 7.12, "r²SCAN-D4": 7.07, "B2GP-PLYP-D3(BJ)": 7.0}, {"member": "Ta(NtBu)(OH)2", "ωB97M-V": 7.43, "PBE0-D3(BJ)": 7.44, "r²SCAN-D4": 7.47, "B2GP-PLYP-D3(BJ)": 7.33}, {"member": "Mo(NtBu)(OH)2", "note": "The methods disagree on the spin of Mo(NtBu)(OH)2: the triplet is lower in PBE0-D3(BJ) and r²SCAN-D4, by up to 0.09 eV. The relaxed Mo(NtBu)(OH)2 is taken as the singlet in every method.", "ωB97M-V": 6.93, "PBE0-D3(BJ)": 6.68, "r²SCAN-D4": 6.54, "B2GP-PLYP-D3(BJ)": 6.85}], "agreement": {"margin": 0.05, "all methods": {"on_each_member's_sign": {"agree": 3, "disagree": 0}, "on_each_pair's_order": {"agree": 3, "disagree": 0}}, "PBE0-D3(BJ) against ωB97M-V": {"on_each_member's_sign": {"agree": 3, "disagree": 0}, "on_each_pair's_order": {"agree": 3, "disagree": 0}, "mean_difference": -0.09, "mean_absolute_difference_as_percent_of_the_mean_size": 1.3, "mean_absolute_difference_in_changes_between_members_as_percent_of_their_mean_size": 52.0}, "r²SCAN-D4 against ωB97M-V": {"on_each_member's_sign": {"agree": 3, "disagree": 0}, "on_each_pair's_order": {"agree": 3, "disagree": 0}, "mean_difference": -0.143, "mean_absolute_difference_as_percent_of_the_mean_size": 2.4, "mean_absolute_difference_in_changes_between_members_as_percent_of_their_mean_size": 86.0}, "B2GP-PLYP-D3(BJ) against ωB97M-V": {"on_each_member's_sign": {"agree": 3, "disagree": 0}, "on_each_pair's_order": {"agree": 3, "disagree": 0}, "mean_difference": -0.11, "mean_absolute_difference_as_percent_of_the_mean_size": 1.5, "mean_absolute_difference_in_changes_between_members_as_percent_of_their_mean_size": 14.0}}}, {"quantity": "the adiabatic ionisation energy, in eV", "methods_and_checks": ["Single points in PySCF, in a triple-zeta basis with diffuse functions (quadruple zeta for CCSD(T)), on ωB97X-D3(BJ) structures, with a shared spin–orbit shift and, unless the value is vertical, zero-point energy. A member may never have been made. Each ion has the lowest form that any start reached. Other isomers weren't searched for, and may lie lower. The check that follows covers only the members that are marked as within it. On 23 measured adiabatic ionisation energies of transition metals' compounds (small oxides, carbonyls, Cp compounds and three monofluorides), ωB97M-V is off by a mean of 0.22 eV (2.9%), which passes the limit of 5% that was set beforehand, as do its trends."], "members": [{"member": "Nb(NtBu)(OH)2", "ωB97M-V": 6.79, "PBE0-D3(BJ)": 6.69, "r²SCAN-D4": 6.65, "B2GP-PLYP-D3(BJ)": 6.61}, {"member": "Ta(NtBu)(OH)2", "ωB97M-V": 6.94, "PBE0-D3(BJ)": 6.84, "r²SCAN-D4": 6.84, "B2GP-PLYP-D3(BJ)": 6.78}, {"member": "Mo(NtBu)(OH)2", "note": "The methods disagree on the spin of Mo(NtBu)(OH)2: the triplet is lower in PBE0-D3(BJ) and r²SCAN-D4, by up to 0.09 eV. The relaxed Mo(NtBu)(OH)2 is taken as the singlet in every method.", "ωB97M-V": 6.8, "PBE0-D3(BJ)": 6.54, "r²SCAN-D4": 6.43, "B2GP-PLYP-D3(BJ)": 6.64}], "agreement": {"margin": 0.05, "all methods": {"on_each_member's_sign": {"agree": 3, "disagree": 0}, "on_each_pair's_order": {"agree": 2, "disagree": 0, "too_close_to_tell": 1}}, "PBE0-D3(BJ) against ωB97M-V": {"on_each_member's_sign": {"agree": 3, "disagree": 0}, "on_each_pair's_order": {"agree": 2, "disagree": 0, "too_close_to_tell": 1}, "mean_difference": -0.153, "mean_absolute_difference_as_percent_of_the_mean_size": 2.2, "mean_absolute_difference_in_changes_between_members_as_percent_of_their_mean_size": 106.7}, "r²SCAN-D4 against ωB97M-V": {"on_each_member's_sign": {"agree": 3, "disagree": 0}, "on_each_pair's_order": {"agree": 2, "disagree": 0, "too_close_to_tell": 1}, "mean_difference": -0.203, "mean_absolute_difference_as_percent_of_the_mean_size": 3.0, "mean_absolute_difference_in_changes_between_members_as_percent_of_their_mean_size": 180.0}, "B2GP-PLYP-D3(BJ) against ωB97M-V": {"on_each_member's_sign": {"agree": 3, "disagree": 0}, "on_each_pair's_order": {"agree": 2, "disagree": 0, "too_close_to_tell": 1}, "mean_difference": -0.167, "mean_absolute_difference_as_percent_of_the_mean_size": 2.4, "mean_absolute_difference_in_changes_between_members_as_percent_of_their_mean_size": 13.3}}}, {"quantity": "the adiabatic electron affinity, in eV", "methods_and_checks": ["Single points in PySCF, in a triple-zeta basis with diffuse functions (quadruple zeta for CCSD(T)), on ωB97X-D3(BJ) structures, with a shared spin–orbit shift and, unless the value is vertical, zero-point energy. A member may never have been made. Each ion has the lowest form that any start reached. Other isomers weren't searched for, and may lie lower. The check that follows covers only the members that are marked as within it. On 36 measured adiabatic electron affinities of transition metals' compounds (mostly oxides and carbonyls, with only two halides), ωB97M-V is off by a mean of 0.20 eV (9.8%), which passes the limit of 12% that was set beforehand, as do its trends."], "members": [{"member": "Nb(NtBu)(OH)2", "ωB97M-V": 0.77, "PBE0-D3(BJ)": 0.62, "r²SCAN-D4": 0.6, "B2GP-PLYP-D3(BJ)": 0.73}, {"member": "Ta(NtBu)(OH)2", "ωB97M-V": 0.89, "PBE0-D3(BJ)": 0.78, "r²SCAN-D4": 0.73, "B2GP-PLYP-D3(BJ)": 0.89}, {"member": "Mo(NtBu)(OH)2", "note": "The methods disagree on the spin of Mo(NtBu)(OH)2: the triplet is lower in PBE0-D3(BJ) and r²SCAN-D4, by up to 0.09 eV. The relaxed Mo(NtBu)(OH)2 is taken as the singlet in every method.", "ωB97M-V": 0.92, "PBE0-D3(BJ)": 0.93, "r²SCAN-D4": 0.92, "B2GP-PLYP-D3(BJ)": 0.85}], "agreement": {"margin": 0.05, "all methods": {"on_each_member's_sign": {"agree": 3, "disagree": 0}, "on_each_pair's_order": {"agree": 2, "disagree": 0, "too_close_to_tell": 1}}, "PBE0-D3(BJ) against ωB97M-V": {"on_each_member's_sign": {"agree": 3, "disagree": 0}, "on_each_pair's_order": {"agree": 2, "disagree": 0, "too_close_to_tell": 1}, "mean_difference": -0.0833, "mean_absolute_difference_as_percent_of_the_mean_size": 10.5, "mean_absolute_difference_in_changes_between_members_as_percent_of_their_mean_size": 106.7}, "r²SCAN-D4 against ωB97M-V": {"on_each_member's_sign": {"agree": 3, "disagree": 0}, "on_each_pair's_order": {"agree": 2, "disagree": 0, "too_close_to_tell": 1}, "mean_difference": -0.11, "mean_absolute_difference_as_percent_of_the_mean_size": 12.8, "mean_absolute_difference_in_changes_between_members_as_percent_of_their_mean_size": 113.3}, "B2GP-PLYP-D3(BJ) against ωB97M-V": {"on_each_member's_sign": {"agree": 3, "disagree": 0}, "on_each_pair's_order": {"agree": 2, "disagree": 0, "too_close_to_tell": 1}, "mean_difference": -0.0367, "mean_absolute_difference_as_percent_of_the_mean_size": 4.3, "mean_absolute_difference_in_changes_between_members_as_percent_of_their_mean_size": 46.7}}}, {"quantity": "the peak of the total cross section for ionisation by electrons, in Å²", "methods_and_checks": ["The binary-encounter-Bethe (BEB) model, on PySCF's Hartree–Fock orbitals with its threshold moved to DFT's ionisation energy, or on G₀W₀'s levels from ωB97X-D3(BJ). Both have core potentials beyond Ne. On 1 measured peak cross section of a transition metal's compound, BEB on Hartree–Fock's levels is off by 0.30 Å² (2.0%), but that is too few to judge."], "members": [{"member": "Nb(NtBu)(OH)2", "BEB on Hartree–Fock's levels": 20.4, "BEB on G₀W₀'s levels": 23.7}, {"member": "Ta(NtBu)(OH)2", "BEB on Hartree–Fock's levels": 20.6, "BEB on G₀W₀'s levels": 23.7}, {"member": "Mo(NtBu)(OH)2", "note": "The methods disagree on the spin of Mo(NtBu)(OH)2: the triplet is lower in PBE0-D3(BJ) and r²SCAN-D4, by up to 0.09 eV. The relaxed Mo(NtBu)(OH)2 is taken as the singlet in every method.", "BEB on Hartree–Fock's levels": 20.8, "BEB on G₀W₀'s levels": 23.8}], "agreement": {"BEB on G₀W₀'s levels against BEB on Hartree–Fock's levels": {"on_each_member's_sign": {"agree": 3, "disagree": 0}, "on_each_pair's_order": {"agree": 2, "disagree": 0, "too_close_to_tell": 1}, "mean_difference": 3.13, "mean_absolute_difference_as_percent_of_the_mean_size": 15.2, "mean_absolute_difference_in_changes_between_members_as_percent_of_their_mean_size": 75.0}}}, {"quantity": "the mean static electronic polarisability, in Å³", "methods_and_checks": ["ωB97M-V without its VV10 term, in PySCF, with all electrons in x2c-TZVPPall and diffuse functions. The polarisability is the electronic part alone, from the dipole in small static fields. The check that follows covers only the members that are marked as within it. On 16 measured polarisabilities (of hydrides, halides, three metallocenes and OsO4), ωB97M-V is off by a mean of 0.31 Å³ (3.6%), which passes the limit of 6% that was set beforehand, as do its trends."], "members": [{"member": "Nb(NtBu)(OH)2", "ωB97M-V": 17.0}, {"member": "Ta(NtBu)(OH)2", "ωB97M-V": 16.9}, {"member": "Mo(NtBu)(OH)2", "note": "The methods disagree on the spin of Mo(NtBu)(OH)2: the triplet is lower in PBE0-D3(BJ) and r²SCAN-D4, by up to 0.09 eV. The relaxed Mo(NtBu)(OH)2 is taken as the singlet in every method.", "ωB97M-V": 17.0}]}]}